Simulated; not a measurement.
{"formula": "Pb3Fe2F12", "space_group": "P-1", "property": "magnetic ground state among collinear orders", "method": {"name": "r²SCAN+U (U = 2.5 eV on Fe)", "program": "dft", "known_error": "On oxides and halides with a U in our tests, it told rightly whether a magnet has a net moment or is an antiferromagnet in 158 of 184, missed measured ordered moments by 0.3 μB on average, and gave an order to 10 of 11 that really have none. Its competing phases and elements may have used any of our builds. Put on one zero, their energies agreed within 0.13 meV per atom in nine of ten, but about one magnetic run in fifty ended in another state."}, "notes": ["The moments are spins alone, and a site's is that within a sphere whose radius is about 0.4 of its atom's shortest bond.", "A label such as Fe1 counts that element's sites, in the structure's order.", "The values with spin–orbit coupling rest on a further run, with no atom moved and the spins started along c. All the others leave it out.", "In our tests on five chlorides and bromides, the gap in r²SCAN with a U was up to 1.5 eV too narrow. We have tested no fluoride, whose gap may be several eV too narrow."], "caution": "Some of these results are doubtful; see the notes after them.", "values": {"magnetic_order": "ferrimagnetic", "kind_of_order_is_decided_in_this_method": true, "net_moment_μB_per_formula_unit": 0.0, "site_moments_μB": {"Fe1": 4.04, "Fe2": -4.07, "F1": 0.1, "F3": 0.1, "F4": 0.11, "F5": -0.1, "F6": -0.1, "F7": -0.09, "F8": 0.07, "F11": -0.09}, "with_spin_orbit": {"sizes_of_spin_moments_μB": {"Fe": 4.05}}, "without_it_on_the_same_k_points": {"sizes_of_spin_moments_μB": {"Fe": 4.05}}, "list_of_orders": [{"order": "spins opposed in all of the Fe1–Fe2 pairs at 3.84 Å, all at 3.97 Å, none of the Fe1–Fe1 pairs at 4.89 Å, none of the Fe1–Fe2 pairs at 4.92 Å and none of the Fe2–Fe2 pairs at 4.94 Å", "energy_meV_per_magnetic_atom": -41}, {"order": "spins opposed in all of the Fe1–Fe2 pairs at 3.84 Å, all at 3.97 Å, none of the Fe1–Fe1 pairs at 4.89 Å, none of the Fe1–Fe2 pairs at 4.92 Å and all of the Fe2–Fe2 pairs at 4.94 Å", "energy_meV_per_magnetic_atom": -41}, {"order": "spins opposed in all of the Fe1–Fe2 pairs at 3.84 Å, all at 3.97 Å, all of the Fe1–Fe1 pairs at 4.89 Å, none of the Fe1–Fe2 pairs at 4.92 Å and all of the Fe2–Fe2 pairs at 4.94 Å", "energy_meV_per_magnetic_atom": -41}, {"order": "the ground state's order (spins opposed in all of the Fe1–Fe2 pairs at 3.84 Å, all at 3.97 Å, none of the Fe1–Fe1 pairs at 4.89 Å, all of the Fe1–Fe2 pairs at 4.92 Å and none of the Fe2–Fe2 pairs at 4.94 Å)", "energy_meV_per_magnetic_atom": -41}, {"order": "parallel spins", "energy_meV_per_magnetic_atom": 0}]}, "structure": {"cell": {"a": 7.387, "b": 7.597, "c": 9.84, "alpha": 110.18, "beta": 107.99, "gamma": 95.76}, "sites": [["Pb", "2i", 0.0897, 0.2381, 0.4715], ["Pb", "2i", 0.2695, 0.2181, 0.8831], ["Pb", "2i", 0.3112, 0.6796, 0.2997], ["Fe", "2i", 0.1672, 0.7331, 0.9319], ["Fe", "2i", 0.4953, 0.7935, 0.7085], ["F", "2i", 0.0157, 0.7076, 0.0518], ["F", "2i", 0.0126, 0.8901, 0.358], ["F", "2i", 0.0191, 0.5092, 0.7481], ["F", "2i", 0.0564, 0.8996, 0.8414], ["F", "2i", 0.3024, 0.9363, 0.6574], ["F", "2i", 0.3213, 0.5773, 0.5257], ["F", "2i", 0.3233, 0.3508, 0.2232], ["F", "2i", 0.3246, 0.5817, 0.028], ["F", "2i", 0.3436, 0.9618, 0.1192], ["F", "2i", 0.3574, 0.3264, 0.7055], ["F", "2i", 0.3784, 0.144, 0.42], ["F", "2i", 0.379, 0.7563, 0.8522]], "relaxed_in": "r²SCAN+U (U = 2.5 eV on Fe)", "starting_structure": "a calculated one from the Materials Project"}, "ground_state": {"method": "r²SCAN+U", "program": "dft", "energy_above_hull_meV_per_atom": 0}, "notes_on_the_results": {"notes": ["By their coarse meshes of k-points, the list's energies can be several meV off.", "Its opposed Fe moments are equal, as in an antiferromagnet, and it counts as ferrimagnetic only because no symmetry relates their sites. Spins are opposed in all of the Fe1–Fe2 pairs at 3.83 Å and in all at 3.95 Å. The pairs that F bridges at over 140° are Fe–F–Fe at 3.83 Å (155°) and 3.95 Å (173°), all opposed.", "No state is clearly lower than this one, of those found from 35 collinear starts. The list's distances and energies, per Fe, are from rougher runs with fewer k-points, on the structure relaxed from parallel spins. With the two compared states relaxed and with the full k-points, this state lies 42 meV per Fe below parallel spins. The list leaves out further states, from −41 up."]}}